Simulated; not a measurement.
{"formula": "CdNiIO6", "space_group": "P-31c", "property": "refractive index and optical absorption", "method": {"name": "r²SCAN by independent particles, moved to HSE06's gap, without excitons, local fields, phonons or spin–orbit coupling", "program": "dft", "known_error": "We have no test on magnets, and in our tests on 54 other crystals with direct gaps over 1.2 eV, it missed the refractive index measured below the gap by 3% on average."}, "notes": ["The onsets share the error of HSE06's gap. In our tests on 44 magnetic insulators of 3d metals, HSE06 missed the measured gap, mostly an edge of absorption, by 0.7 eV on average, and was usually too wide.", "The remaining notes are on the crystal's structure and ground state.", "r²SCAN can choose the wrong magnetic order, or give one to a crystal that really has none."], "caution": "Some of these results are doubtful; see the notes after them.", "values": {"refractive_index_at_long_wavelengths": 2.14, "electronic_permittivity": 4.57, "refractive_index_at_589_nm": 2.27, "refractive_index_at_589_nm_by_polarisation": {"across c": 2.35, "along c": 2.09}, "birefringence_at_long_wavelengths": 0.284, "birefringence_at_589_nm": 0.365, "abbe_number": null, "onset_of_direct_absorption_at_1_per_μm_eV": 2.5, "onset_above_band_gap_eV": 0.16, "onset_of_direct_absorption_at_10_per_μm_eV": 2.61, "direct_absorption_at_589_nm_per_μm": 0, "efficiency_of_an_ideal_solar_cell_0.5_μm_thick_by_direct_absorption_percent": 9.0}, "structure": {"cell": {"a": 5.04, "c": 9.725}, "sites": [["Cd", "2b", 0, 0, 0], ["Ni", "2c", "1/3", "2/3", 0.25], ["I", "2d", "2/3", "1/3", 0.25], ["O", "12i", 0.008, 0.3725, 0.6415]], "relaxed_in": "r²SCAN", "starting_structure": "a calculated one from the Alexandria database"}, "ground_state": {"method": "r²SCAN", "program": "dft", "energy_above_hull_meV_per_atom": 0, "magnetic_order": "antiferromagnetic", "kind_of_order_is_decided_in_this_method": false}, "notes_on_the_results": {"notes": ["Every transition is moved up by 1.68 eV, which makes the least direct gap 2.50 eV, as in HSE06. The band gap in HSE06 is 2.34 eV, and without phonons nothing is absorbed between the two.", "The transition across r²SCAN's least direct gap is forbidden or nearly so: its Kane energy 2|p|²/m is under 0.01 eV. No transition at that point up to 3.0 eV higher has a mean Kane energy of 1 eV.", "The polarisations' onsets lie close together: their spread, from where one reaches 1 per μm to where all do, is 0.03 eV.", "Up to 9 eV, the mean ε₂, smoothed by 0.1 eV, has peaks of 1.1 at 2.6 eV, 1.9 at 3.5 eV, 4.3 at 5.5 eV and 4.1 at 6.5 eV.", "The mean index rises by 0.3044 from 656 to 486 nm, for an Abbe number of 4.2, which doesn't count, since the crystal absorbs at or near those wavelengths.", "Sunlight (AM1.5G) offers 8.3 mA/cm² above the band gap of 2.34 eV, of which a film 500 nm thick on a mirror, with no reflection at its front, absorbs 4.8 by direct transitions. With only the radiative loss of a perfect absorber with that gap, a film's efficiency would be 9.0%. That is as uncertain as the absorption near the edge.", "The shift exceeds the gap that it corrects, so the strength of the absorption near the edge is uncertain. Where that absorption is strong, the index is uncertain too, even at long wavelengths. In a magnet one shift for all transitions is crude, and those within an ion's own shell, which colour many such crystals, are missing. Its magnetic order, with its orbitals, has less symmetry than the given structure, and so adds to any difference between polarisations. Domains, or warmth, would average that part out. If p, d or f levels of I form a band edge, spin–orbit coupling mixes them, which can brighten a weak or forbidden transition, though not one that parity forbids.", "The order of its spins splits polarisations that the given structure makes alike, so the spread of the onsets is unsure, and the birefringence may owe something to that order.", "The remaining notes are on the crystal's structure and ground state.", "In its magnetic order, a distortion strains the crystal by up to 2.0% and shifts atoms by up to 0.08 Å, which is averaged out in the structure that is given.", "Without a U, the gap in r²SCAN of a compound with moments on an open d shell can be several times too narrow."]}, "run_times": {"this_property": ["HSE06 single point with band energies (36 atoms, 20 k-points, bands at 9 k-points, spin-polarised): 2.4 min on 32 vCPUs (Intel Xeon).", "r²SCAN single point with independent-particle optics (36 atoms, 300 k-points, 299 bands, k·p interpolation between the k-points, spin-polarised): 16 min on 16 vCPUs (Intel Xeon).", "r²SCAN single point with independent-particle optics (36 atoms, 300 k-points, 1 k-point for the optics, 65 empty bands, spin-polarised): 8.6 min on 16 vCPUs (AMD EPYC).", "Together these used 7.7 vCPU-hours."]}}